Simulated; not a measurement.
{"material": "amorphous Si₃N₄", "defect": "interstitial Zn", "method": "These results are calculated by density functional theory, in the hybrid HSE06 unless a key names another functional. The film is modelled by 6 periodic cells, with no surface, which were chosen from 32 for a low energy, a wide gap and few dangling bonds. First learned NEP potentials quenched them from the melt at about 20 K/ps and a chosen density, with springs against gas molecules, and the learned PET-MAD-S 1.6 annealed those. r²SCAN then aged each by keeping whichever of over 100 local disturbances lowered it, and r²SCAN+rVV10 relaxed it to zero stress. Plain r²SCAN then relaxed its atoms once more. Each site is a random hollow of a cell. The film only relaxes about the defect, and isn't melted or annealed with it, so an impurity that was there during growth may be bonded otherwise. The search can move the defect by a bond or more, and to another place at each charge. Our plane-wave PAW DFT code relaxed each charge at fixed volume and spin, first in r²SCAN (500 eV) from distorted starts and from the neighbouring charges' structures, and then in HSE06 (450 eV) from the best of those, at Γ. Spin–orbit coupling and zero-point motion are left out. Charged cells have Kumagai and Oba's correction, and vertical levels that of Gake et al., both in our own code, with the film's dielectric constants from perturbation theory in r²SCAN, at Γ in one to three of its cells.", "known_error": "In our tests, mostly on vacancies, H and main-group guests in oxides and nitrides, a site's thermodynamic level in HSE06 moved by 0.05 eV in VASP at the same structures (root mean square), by 0.2 in a cell four times as large, and by 0.2 with 60% more starts, which moved a mean of six sites by 0.1. Most hardly moved, and a few by 1 eV or more. Those starts moved HSE06's vertical levels by 0.4 eV, and formation energies in both HSE06 and r²SCAN by 0.2, apart from two sites in Si₃N₄. Where we compared them, HSE06's gaps of such cells lay from about 1.5 eV under measured ones (SiO₂ and AlN) to about 1 over (Nb₂O₅), so whether a level near an edge is in a real film's gap isn't settled.", "check_against_measurements": "We found no measured level of an identified defect in an amorphous nitride. In HSE06, eleven vertical levels in amorphous oxides were 0.9 eV from measured absorption, photoemission and detrapping energies (root mean square), which misses our bar of 0.6, though an absorption also has the attraction that these leave out. The error in a change was 1.2 eV, against 2.1 for predicting none. HSE06's thermodynamic levels in two silicate glasses failed against redox potentials in melts: under 80% of pairs were in order, and changes were worse than predicting none. A melt compensates each charge and these cells don't, and the errors follow the defect's charge, by about 1 eV for each unit.", "warnings": [], "definitions": "A level is the Fermi level at which two relaxed charges are equal in energy, whatever barrier lies between them. A vertical level keeps the atoms of its first charge, and has no attraction between electron and hole. Each method's edges are its own highest filled and lowest empty levels of the same cell with nothing added. They can be tail states, and they and the film's own traps can lie on the miscoordinated atoms that a fast quench leaves. U is the level at which a charge gains an electron less that at which it loses one. It is given only at sites where every carrier is on or beside the defect, and the spin on the Zn changes in both steps with no bond between anions made or broken, so its mean needn't be the difference of the mean levels. A carrier counts as spread if under about half of it lies in a sphere of 15 atoms' volume. So small a cell can't hold a shallow, hydrogen-like state. A state with no unpaired electron is spin-restricted. Each method has its own state of each charge, which is the lowest that it found, except that one with a spread carrier has to be 0.7 eV lower to count, and one with a carrier trapped elsewhere 0.5 eV. Charges that weren't tried can be lower, as the film itself can trap further carriers. A bond is any contact within 0.45 Å of the covalent radii's sum that no third atom bridges at over 80°. Formation energies have the Fermi level at the method's own valence edge, and exchange atoms with hcp Zn. They leave out what the glass itself gained, where undoing the defect shows a gain. If the Zn held all the change, its formal valence would be the charge. An atom's spin or share is that in its Voronoi cell.", "charges_tried": ["+2", "+1", "0"], "site": "1 of 6", "place_angstrom": [1.73, 1.72, 4.78], "the_host_cells_atoms_by_number_of_bonds_in_r2scan": {"N": {"2": 2, "3": 59, "4": 3}, "Si": {"4": 47, "5": 1}}, "structure_before_relaxing_made_from_the_r2scan_host": {"lattice_angstrom": [[10.575, -0.064, 0.261], [-0.064, 10.598, 0.263], [0.263, 0.264, 11.013]], "positions_angstrom": {"N1": [5.86, 10.84, 11.1], "N2": [1.04, 10.21, 10.11], "N3": [1.37, 6.85, 0.72], "N4": [6.43, 2.37, 1.78], "N5": [6.8, 9.66, 8.43], "N6": [8.39, 6.2, 10.45], "N7": [9.11, 1.7, 3.11], "N8": [3.41, 5.21, 10.64], "N9": [2.42, 2.71, 6.55], "N10": [6.67, 8.37, 11.04], "N11": [2.14, 8.82, 8.37], "N12": [4.31, 4.57, 7.54], "N13": [10.57, 7.93, 3.21], "N14": [2.46, 6.14, 8.75], "N15": [5.8, 4.85, 0.33], "N16": [7.61, 4.13, 3.67], "N17": [10.26, 10.36, 1.89], "N18": [6.0, 1.8, 7.98], "N19": [4.03, 0.7, 6.29], "N20": [7.78, 2.88, 6.27], "N21": [1.61, 2.52, 3.01], "N22": [7.38, 2.46, 10.07], "N23": [0.66, 5.0, 5.82], "N24": [8.38, 9.47, 3.97], "N25": [6.26, 0.21, 5.34], "N26": [8.85, 6.24, 7.53], "N27": [10.48, 2.3, 5.57], "N28": [8.78, 1.52, 8.12], "N29": [8.35, 6.68, 4.36], "N30": [3.2, 0.76, 8.81], "N31": [2.04, 1.33, 0.42], "N32": [7.31, 10.53, 1.84], "N33": [10.16, 8.44, 5.83], "N34": [1.06, 0.19, 6.83], "N35": [1.49, 5.61, 3.24], "N36": [4.04, 6.52, 1.69], "N37": [0.43, 5.0, 10.42], "N38": [5.37, 7.15, 4.33], "N39": [10.44, 2.09, 10.45], "N40": [3.53, 3.65, 1.97], "N41": [6.86, 6.54, 2.11], "N42": [10.54, 3.8, 8.13], "N43": [7.3, 8.27, 6.18], "N44": [0.49, 6.99, 7.58], "N45": [6.46, 5.39, 5.93], "N46": [9.54, 5.72, 2.01], "N47": [3.12, 4.54, 4.73], "N48": [3.68, 8.89, 10.78], "N49": [2.29, 3.32, 9.22], "N50": [8.63, 10.54, 10.34], "N51": [7.07, 4.43, 8.45], "N52": [9.64, 9.11, 8.41], "N53": [4.94, 8.86, 2.1], "N54": [4.69, 2.59, 10.42], "N55": [8.99, 0.14, 5.95], "N56": [4.15, 0.78, 2.23], "N57": [5.3, 2.98, 5.49], "N58": [2.66, 7.0, 5.89], "N59": [3.76, 9.32, 4.57], "N60": [6.28, 6.78, 8.38], "N61": [2.3, 9.06, 2.24], "N62": [4.75, 8.52, 6.75], "N63": [8.3, 3.71, 0.99], "N64": [0.56, 10.64, 4.13], "Si65": [5.8, 1.62, 9.67], "Si66": [0.72, 9.53, 2.73], "Si67": [7.63, 9.87, 5.49], "Si68": [2.42, 4.09, 3.21], "Si69": [3.72, 9.75, 2.94], "Si70": [4.95, 8.96, 0.35], "Si71": [2.12, 7.3, 7.59], "Si72": [2.7, 9.78, 9.67], "Si73": [0.77, 0.85, 11.01], "Si74": [4.17, 4.9, 0.93], "Si75": [7.39, 2.81, 8.03], "Si76": [10.58, 10.13, 5.98], "Si77": [6.89, 6.89, 5.23], "Si78": [8.92, 1.62, 9.87], "Si79": [9.34, 8.07, 4.35], "Si80": [0.84, 3.38, 6.35], "Si81": [9.26, 5.02, 0.46], "Si82": [5.87, 5.29, 7.54], "Si83": [10.4, 5.42, 7.49], "Si84": [5.35, 7.23, 2.63], "Si85": [7.79, 5.95, 8.82], "Si86": [7.97, 2.89, 2.5], "Si87": [0.63, 3.56, 9.45], "Si88": [6.81, 3.87, 5.22], "Si89": [6.26, 8.34, 7.6], "Si90": [1.91, 5.74, 4.95], "Si91": [9.7, 7.76, 7.34], "Si92": [5.56, 1.5, 6.33], "Si93": [8.32, 10.19, 8.65], "Si94": [6.71, 3.36, 0.37], "Si95": [8.81, 0.06, 2.5], "Si96": [3.34, 4.7, 8.97], "Si97": [7.46, 9.94, 11.36], "Si98": [8.1, 5.7, 3.0], "Si99": [3.16, 2.06, 9.98], "Si100": [0.45, 6.52, 2.19], "Si101": [6.74, 6.39, 0.4], "Si102": [1.89, 6.0, 10.43], "Si103": [9.05, 1.78, 6.37], "Si104": [2.88, 2.01, 1.82], "Si105": [3.81, 3.69, 6.05], "Si106": [0.2, 1.76, 3.68], "Si107": [4.66, 10.0, 5.84], "Si108": [2.61, 1.06, 7.12], "Si109": [0.65, 9.73, 8.48], "Si110": [2.79, 7.73, 1.17], "Si111": [4.08, 7.78, 5.33], "Si112": [5.81, 0.81, 1.54], "Zn113": [1.73, 1.72, 4.78]}}, "gap_in_hse06_ev": 4.44, "gap_in_r2scan_ev": 3.48, "levels": [{"charges": "+2/+1", "above_valence_edge_in_hse06_ev": 2.37, "below_conduction_edge_in_hse06_ev": 2.07, "above_valence_edge_in_r2scan_ev": 1.49, "notes_on_hse06": ["Here a carrier lies mainly on the film's atoms beyond the defect's first neighbours at charge +1, in a trap that the film has anyway or that the defect made."]}, {"charges": "+1/0", "above_valence_edge_in_hse06_ev": 2.36, "below_conduction_edge_in_hse06_ev": 2.07, "above_valence_edge_in_r2scan_ev": 1.76, "notes_on_hse06": ["Here a carrier lies mainly on the film's atoms beyond the defect's first neighbours at charge +1, in a trap that the film has anyway or that the defect made."]}, {"charges": "+2/0", "above_valence_edge_in_hse06_ev": 2.37, "below_conduction_edge_in_hse06_ev": 2.07, "above_valence_edge_in_r2scan_ev": 1.63}], "vertical_levels": [{"from_charge": "0", "to_charge": "+1", "above_valence_edge_in_hse06_ev": 1.02, "below_conduction_edge_in_hse06_ev": 3.42}], "states_in_hse06": [{"charge": "+2", "unpaired_electrons": 0, "lowest_of_the_charges_tried_at_fermi_levels": "below 2.37 eV", "formation_energy_in_r2scan_ev": -1.34, "correction_included_in_hse06_ev": 1.21, "bonds_of_the_added_Zn": "N at 2.04, N at 2.05, N at 2.08, N at 2.30 Å", "unpaired_electrons_tried_in_either_method": [0], "starts": {"HSE06": 1, "r²SCAN": 8}, "largest_force_ev_per_angstrom": 0.035, "relaxed_positions_of_atoms_that_moved_over_0.15_angstrom": {"N57": [5.28, 2.98, 5.33], "Zn113": [5.0, 2.71, 3.33]}}, {"charge": "+1", "unpaired_electrons": 1, "carriers": "some trapped elsewhere in the film", "formation_energy_in_r2scan_ev": 0.15, "correction_included_in_hse06_ev": 0.58, "bonds_of_the_added_Zn": "N at 2.03, N at 2.06, N at 2.09, N at 2.19 Å", "atoms_with_most_spin": [{"atom": "Si97", "spin": 0.65, "from_the_added_atom_angstrom": 5.7, "bonds": "N at 1.71, N at 1.80, N at 1.81 Å"}], "other_minima": [{"uncorrected_energy_over_this_in_hse06_ev": 0.26, "unpaired_electrons": 1}, {"uncorrected_energy_over_this_in_hse06_ev": 0.87, "unpaired_electrons": 1, "carriers": "on or beside the defect"}], "unpaired_electrons_tried_in_either_method": [1], "starts": {"HSE06": 3, "r²SCAN": 17}, "largest_force_ev_per_angstrom": 0.015, "relaxed_positions_of_atoms_that_moved_over_0.15_angstrom": {"N1": [5.56, 11.06, 11.08], "N8": [3.27, 5.07, 10.81], "N14": [2.61, 6.07, 8.82], "N40": [3.63, 3.62, 2.11], "N54": [4.56, 2.88, 10.08], "N57": [5.29, 2.97, 5.32], "Si65": [5.7, 1.73, 9.63], "Si70": [5.03, 9.11, 0.28], "Si96": [3.44, 4.51, 9.13], "Si97": [8.0, 9.48, 11.6], "Si112": [5.87, 0.69, 1.42], "Zn113": [4.99, 2.62, 3.34]}}, {"charge": "0", "unpaired_electrons": 0, "carriers": "on or beside the defect", "lowest_of_the_charges_tried_at_fermi_levels": "above 2.37 eV", "formation_energy_in_r2scan_ev": 1.91, "bonds_of_the_added_Zn": "N at 1.99, N at 2.12, N at 2.13, N at 2.32 Å", "other_minima": [{"uncorrected_energy_over_this_in_hse06_ev": -0.29, "unpaired_electrons": 0, "carriers": "some trapped elsewhere in the film"}, {"uncorrected_energy_over_this_in_hse06_ev": 0.34, "unpaired_electrons": 2, "carriers": "some trapped elsewhere in the film"}], "unpaired_electrons_tried_in_either_method": [0, 2], "starts": {"HSE06": 3, "r²SCAN": 32}, "largest_force_ev_per_angstrom": 0.044, "relaxed_positions_of_atoms_that_moved_over_0.15_angstrom": {"N17": [10.42, 10.46, 1.96], "N20": [7.52, 2.72, 6.17], "N21": [1.33, 2.73, 2.95], "N28": [8.84, 2.04, 8.11], "N32": [7.7, 10.46, 1.55], "N50": [8.64, 10.61, 10.01], "N52": [9.7, 8.94, 8.45], "N55": [8.89, 0.08, 6.31], "N56": [3.54, 0.93, 2.65], "N57": [5.2, 2.95, 5.27], "Si68": [2.3, 4.17, 3.2], "Si93": [8.36, 10.0, 8.41], "Si97": [7.54, 9.94, 11.1], "Si104": [2.57, 2.03, 1.86], "Si112": [6.21, 0.52, 1.83], "Zn113": [4.88, 2.25, 3.3]}}]}